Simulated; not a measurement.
{"step": "Ir(EtCp)* + H* → Ir* + EtCpH*", "abbreviations": {"EtCpH": "1-ethylcyclopentadiene, C7H10", "EtCp": "ethylcyclopentadienyl, C7H9"}, "face": "Ir(211)", "about": "Part of a network of reactions for the thermal atomic layer deposition of Ir on itself. The slab was cut from the crystal at rev-vdW-DF2's lattice (a = 3.859 Å), and is 8.5 Å thick, with its lowest 50% of atoms held. It has (111) terraces three atoms wide, between (100) steps. In rev-vdW-DF2's tests of this slab with Cl, CO and an adatom, a finer k-mesh than the energies' moved an energy of adsorption by up to 0.008 eV (0.4%), a wider cell (where the site was the same) by 0.009 eV (0.5%), and more held layers by 0.02 eV (1.2%), where the percentages are of those energies' mean size.", "method": "Plane-wave PAW DFT in our DFT code. rev-vdW-DF2 made the structures and vibrations, from starts that learned potentials proposed, and r²SCAN+rVV10, optB88-vdW and RPBE are single points on those structures. optB88-vdW is close kin to rev-vdW-DF2, so their agreement shows little, and RPBE has no dispersion, so it binds large fragments too weakly. A star marks what is adsorbed. Each fragment is alone in its cell on a clean face, where a film that grows is crowded and rough. Energies are electronic, with no zero-point energy unless they say so. The slab is Ir72, with its lowest 36 atoms held, in a cell of 1.09 nm² by 27.5 Å, with a dipole correction. Its k-mesh is 2×2 shifted for structures and 3×3 shifted for energies, which are extrapolated from a Gaussian smearing of 0.2 eV. Each energy had a search for lower electronic states. rev-vdW-DF2's also tested for a magnet, and the other methods have spin only where it found one. Wavenumbers are with the slab held still, so by the reduced mass the stretch of a bond to one of its atoms is too low, by up to about half where that atom is much the lighter. Reactants and products are each at their lowest found, and apart, from runs that aren't among those timed here. Atoms count as bonded within 1.22 times the sum of their covalent radii plus 0.1 Å, and hollows of different stacking aren't told apart.", "search": "The learned potential PET-MAD began 64 scans, and refined the lowest, which it also tried at 24 other places. Another learned potential climbed from 32 copies of the lowest tops. DFT tried 3 of the lowest paths, and a lower one may exist. Moves between sites and conformers are taken to be faster than the step. One calculator jumped between all these structures, which is the likely cause of any warning on its trajectory's energy.", "known_errors": ["Against 15 barriers of small molecules on Ru, Rh, Ir and NiAl, derived from measurements (three are those of functionals that match molecular beams, one of them RPBE), the mean absolute error was 0.41 eV (46% of the mean size) in rev-vdW-DF2, 0.50 (55%) in r²SCAN+rVV10, 0.35 (39%) in optB88-vdW and 0.16 (18%) in RPBE. On average rev-vdW-DF2 put the 7 from the gas 0.56 eV (77%) too low, the 5 splittings on the surface 0.29 eV (31%) too low and the 3 recombinations 0.28 eV (22%) too high. In rev-vdW-DF2, 29 differences between them of over 0.2 eV (0.87 on average) were 58% off, and 86% had the right sign. So rev-vdW-DF2 missed our pass mark (0.2 eV and 25%, with differences under 50% off and 85% right in sign). RPBE met it. Trends between faces are barely tested. No measured case had a halogen, a precursor or a large ligand, or was on Mo or a silicide.", "In all 26 whole reactions that were checked against tabulated enthalpies (of metal halides, carbonyls and RuO₄), all four methods put the way from the gaseous precursor to the film too far uphill, by a mean 1.6 to 1.9 eV a molecule (47% to 57% of the mean size). Their spread doesn't show this error, and how it's shared among the steps is unknown.", "A random 162 steps were searched again on PET-MAD alone, about three times as hard and from another seed. In rev-vdW-DF2 its top was over 0.1 eV lower (about 14% of a typical barrier) in 24, and that much higher in 11. Only 10 of the lower ones were converged saddles that lead to the products, and those were at most 0.5 eV lower.", "As a test of the program alone, VASP made r²SCAN+rVV10 single points on the same structures for 1099 steps of smaller fragments without spin. Its barriers differed from our DFT code's by a mean 0.004 eV (0.6% of their mean size), and by at most 0.03."], "outcome": "The top is a saddle that was converged on DFT's forces, with a negative curvature along its mode. DFT relaxations from its two sides gave the structures before and after it. Those could stop at 0.05 eV/Å, so either may be a shelf and no true minimum. It's the highest point of a path of several stages, not all of which DFT followed.", "top_above_the_reactants_eV": {"rev-vdW-DF2": 1.52, "r²SCAN+rVV10": 1.66, "optB88-vdW": 1.49, "RPBE": 1.39, "range": "0.27 eV, 18% of their mean size (0.17 eV without RPBE)"}, "reaction_energy_eV": {"rev-vdW-DF2": 0.36, "r²SCAN+rVV10": 0.47, "optB88-vdW": 0.28, "RPBE": 0.25, "range": "0.22 eV, 65% of their mean size (0.19 eV without RPBE)", "signs": "agree"}, "rates": {"about": "By transition-state theory, at kT/h over the highest in free energy of the top and the two sides, with no tunnelling, diffusion or count of equivalent paths. Where two fragments meet, a constant is per site, and is to be multiplied by both coverages. The adsorbate's atoms vibrate harmonically on a rigid slab, with imaginary modes and those under 50 cm⁻¹ raised to that, which understates the entropy of what is loosely bound.", "°C": [200, 300, 400], "forward": {"rev-vdW-DF2_zero_point_change_to_the_top_eV": -0.06, "rev-vdW-DF2_prefactor_over_the_top_at_300_°C_per_s": "2.8e+13", "log10_rate_constant_per_s": {"rev-vdW-DF2": [-2.1, 0.6, 2.6], "r²SCAN+rVV10": [-3.6, -0.6, 1.5], "optB88-vdW": [-1.8, 1.0, 2.9], "RPBE": [-0.8, 1.8, 3.6], "range": [2.8, 2.4, 2.1], "range_without_RPBE": [1.8, 1.6, 1.4]}}, "backward": {"rev-vdW-DF2_zero_point_change_to_the_top_eV": -0.19, "rev-vdW-DF2_prefactor_over_the_top_at_300_°C_per_s": "2.6e+13", "log10_rate_constant_per_s": {"rev-vdW-DF2": [3.0, 4.9, 6.2], "r²SCAN+rVV10": [2.6, 4.5, 6.0], "optB88-vdW": [2.5, 4.5, 5.9], "RPBE": [3.2, 5.1, 6.4], "range": [0.7, 0.6, 0.5], "range_without_RPBE": [0.5, 0.4, 0.3]}}}, "in_rev-vdW-DF2": {"apart": {"Ir(EtCp)*": "Ir to 5 Ir; C to 1 Ir (×4)", "H*": "H to 2 Ir", "Ir*": "Ir to 5 Ir", "EtCpH*": "C to 1 Ir (×4)"}, "along_the_path": {"before": {"eV_against_the_top_on_the_structures_mesh": -0.78, "parting_Ir1–C9_Å": 2.16, "forming_C16–H18_Å": 2.75, "bonded": "Ir to 5 Ir; C to 1 Ir (×2); H to 1 Ir"}, "top": {"eV_against_the_top_on_the_structures_mesh": 0.0, "parting_Ir1–C9_Å": 2.16, "forming_C16–H18_Å": 1.51, "bonded": "Ir to 5 Ir; C to 1 Ir (×2)"}, "after": {"eV_against_the_top_on_the_structures_mesh": -0.68, "parting_Ir1–C9_Å": 2.12, "forming_C16–H18_Å": 1.11, "bonded": "Ir to 5 Ir; C to 1 Ir (×3)"}}, "at_the_top": {"bonds_to_the_slab_Å": {"Ir1–Ir(s)": [2.58, 2.58, 2.69, 2.71, 2.75], "C10–Ir(s)": [2.14], "C12–Ir(s)": [2.37]}, "own_bonds_Å": {"C2–C6": 1.53, "Ir1–C9": 2.16, "C6–C9": 1.51, "C9–C10": 1.5, "C10–C12": 1.48, "C12–C14": 1.39, "Ir1–C16": 2.39, "C9–C16": 1.48, "C14–C16": 1.46, "Ir1–H18": 1.7}, "bader_charge_e": 0.05, "bader_charges_e": {"Ir1": 0.1, "C2": 0.02, "C6": 0.07, "C9": -0.09, "C10": -0.1, "C12": -0.13, "C14": -0.01, "C16": -0.07}, "work_function_eV": {"clean": 5.53, "with_it": 4.4}, "d_band_centre_of_the_bonded_atoms_when_clean_eV": -2.07, "largest_move_of_a_slab_atom_Å": 0.08, "wavenumbers_cm-1": "763i 57 77 88 93 120 142 155 159 194 231 269 294 378 414 454 570 606 671 714 766 773 811 832 871 932 951 981 1015 1024 1050 1072 1109 1176 1219 1251 1282 1319 1329 1363 1407 1418 1435 1445 1755 2700 2890 2909 2936 2979 3009 3025 3031 3122", "structure_Å": "Ir1 0.00 0.00 0.80; C2 1.04 -0.99 3.71; H3 1.47 -1.70 4.43; H4 1.55 -1.14 2.74; H5 1.27 0.03 4.06; C6 -0.47 -1.22 3.57; H7 -0.65 -2.25 3.23; H8 -0.96 -1.12 4.55; C9 -1.15 -0.28 2.60; C10 -2.56 -0.55 2.16; H11 -3.10 -1.38 2.63; C12 -3.21 0.77 2.05; H13 -4.33 0.91 2.15; C14 -2.29 1.78 2.30; H15 -2.48 2.85 2.23; C16 -1.00 1.18 2.61; H17 -0.32 1.67 3.32; H18 0.03 1.52 1.55; Ir(s) 1.20 -0.84 -1.33; Ir(s) -0.96 0.92 -1.42; Ir(s) 1.51 1.74 -0.64; Ir(s) -2.42 -0.94 0.07; Ir(s) -0.26 -2.62 0.02; Ir(s) -4.49 0.86 0.06"}}, "notes_on_the_results": {"doubts": ["Ir(EtCp)* has a ring that lies on the slab, and holds its Ir by only one carbon, so it's well on the way to splitting."]}, "run_times": ["a search for a fragment's poses with the learned potential PET-MAD (89 atoms): 876 s on 16 vCPUs (AMD EPYC).", "a search for a step's saddles with the learned potential PET-MAD (90 atoms): 5,128 s on 16 vCPUs (AMD EPYC).", "rev-vdW-DF2 search for a saddle and its ends in our DFT code, with the learned potential PET-MAD choosing the steps (90 atoms): 2,445 s on 16 vCPUs (Intel Xeon).", "rev-vdW-DF2 relaxation of a slab in our DFT code (72 atoms): 37 s on 16 vCPUs (AMD EPYC).", "rev-vdW-DF2 single point on a slab in our DFT code, with a search for lower electronic states, 3 runs (72 to 90 atoms): 43 to 546 s each on 16 vCPUs (AMD EPYC).", "r²SCAN+rVV10 single point on a slab in our DFT code, with a search for lower electronic states, 2 runs (72 to 90 atoms): 172 to 302 s each on 16 vCPUs (AMD EPYC).", "optB88-vdW single point on a slab in our DFT code, with a search for lower electronic states, 2 runs (72 to 90 atoms): 75 to 76 s each on 16 vCPUs (AMD EPYC).", "RPBE single point on a slab in our DFT code, with a search for lower electronic states, 2 runs (72 to 90 atoms): 53 to 62 s each on 16 vCPUs (AMD EPYC).", "searches for saddles and their ends with a learned potential, and not DFT (90 atoms): 21 s on one shared H100.", "rev-vdW-DF2 force constants of an adsorbate by finite differences in our DFT code, 3 runs (90 atoms): 773 to 2,188 s each on 16 vCPUs (AMD EPYC, Intel Xeon)."]}